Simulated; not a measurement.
{"formula": "KSb2O4(PO4)", "space_group": "C2/c", "property": "effective masses", "method": {"name": "r²SCAN without spin–orbit coupling or phonons, as the bare bands' conductivity masses, averaged over each edge's carriers at 300 K", "program": "The DFT code and BoltzTraP2 26.3.1", "known_error": "We have no test on bands as narrow as its holes', whose masses depend strongly on the functional, and whose real carriers often hop as small polarons, while in our tests the electrons' masses of 12 semiconductors were 8% off HSE06's."}, "notes": ["A carrier's mass is the harmonic mean over directions.", "The distance to the next band is the least at one k-point, among the states within 0.1 eV of the edge.", "Values are capped at 50 mₑ. A heavier mass is only rough, and the interpolation's noise can make it far too light.", "Coordinates of k are in the reciprocal axes of the conventional cell.", "The remaining notes are on the crystal's structure and ground state.", "The gap in r²SCAN is typically 20 to 30% too narrow, by our tests."], "caution": "Some of these results are doubtful; see the notes after them.", "structure": {"cell": {"a": 12.338, "b": 7.111, "c": 15.078, "beta": 95.81}, "sites": [["K", "8f", 0.0282, 0.1209, 0.3843], ["Sb", "8f", 0.1768, 0.3686, 0.9369], ["Sb", "8f", 0.2483, 0.3729, 0.2533], ["P", "8f", 0.1011, 0.3871, 0.606], ["O", "8f", 0.0149, 0.3672, 0.9381], ["O", "8f", 0.1111, 0.4497, 0.1736], ["O", "8f", 0.1279, 0.1989, 0.6537], ["O", "8f", 0.1616, 0.1804, 0.8421], ["O", "8f", 0.1659, 0.4224, 0.3547], ["O", "8f", 0.1667, 0.1669, 0.0285], ["O", "8f", 0.1757, 0.4212, 0.5322], ["O", "8f", 0.1843, 0.1219, 0.2472]], "relaxed_in": "r²SCAN", "starting_structure": "a calculated one from the Materials Project"}, "values": {"electron_mass_mₑ": 0.51, "electron_masses_by_direction_mₑ": {"along b": 0.42, "at 14° from the normal to the ab plane": 0.5, "at 14° from a": 0.69}, "electron_density_of_states_mass_mₑ": 0.51, "effective_density_of_conduction_states_at_300_K_per_cm3": 9.2e+18, "conduction_bottom_at": "Γ", "distance_to_the_next_conduction_band_eV": 0.5, "hole_mass_mₑ": 8.5, "hole_masses_by_direction_mₑ": {"along c": 4.8, "along b": 7.4, "normal to the bc plane": "over 50"}, "hole_density_of_states_mass_mₑ": 12, "effective_density_of_valence_states_at_300_K_per_cm3": 1e+21, "valence_top_at": "zone-boundary point k = (0.5, 0.5, 0)", "distance_to_the_next_valence_band_eV": 0.0}, "ground_state": {"method": "r²SCAN", "program": "dft", "energy_above_hull_meV_per_atom": 0, "magnetic_order": "none"}, "notes_on_the_results": {"notes": ["Holes, whose edge lies at the zone-boundary point k = (0.5, 0.5, 0): 4.82 mₑ along c, 7.43 along b and 110 normal to the bc plane, with a harmonic mean of 8.55. Their density-of-states mass, with all bands and valleys, is 12.0 mₑ. At the edge's own wavevector, the next band lies 0.02 eV lower. Among the states within 0.1 eV of the edge, that vertical distance falls to zero.", "A check of the slopes at some points suggests that the interpolation makes the holes about 11% too heavy."]}, "run_times": {"this_property": ["r²SCAN single point with band energies, 6 runs (48 atoms, 16 k-points): from 13 s (bands at 5 k-points) to 3.6 min (bands at 320 k-points) on 16 vCPUs (AMD EPYC), summing to 8.3 min.", "BoltzTraP2, band interpolation and Boltzmann transport (48 atoms, 13 bands, 279 irreducible k-points): 20 s on 4 vCPUs (AMD EPYC).", "Together these used 2.2 vCPU-hours."]}}